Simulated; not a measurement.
{"formula": "Pb4CdTe5", "space_group": "I4/mmm", "property": "relaxed structure and formation energy", "method": {"name": "r²SCAN+rVV10", "program": "dft"}, "notes": ["A learned potential took the relaxation's first steps, and DFT finished it. No distortion of lower symmetry was looked for, except any that an order of spins or orbitals brings, so the crystal may be unstable against one.", "The values with spin–orbit coupling rest on a further run, with no atom moved. All the others leave it out. In our tests on four compounds of Pb, formation energies lay 0.12 eV per atom below measured enthalpies on average without the coupling, and 0.03 below with it.", "The hull is built from a list of measured and predicted phases of these elements, in the same method. Most of those were relaxed by a learned potential and then loosely by DFT, which in a few left the potential's cell as it was.", "Without spin–orbit coupling, which lowers free atoms of Tl, Pb, Bi and Po, the cohesive energy is too high.", "A label such as Pb1 counts that element's sites, in the structure's order.", "The formation energy is relative to fcc Pb, hcp Cd and trigonal Te.", "Our list of phases has no other structure of this formula, so none was compared.", "Its two gaps alone don't show whether spin–orbit coupling has inverted the bands.", "Without spin–orbit coupling, the gap in r²SCAN+rVV10 of a compound of Pb, Bi or Po can be far wider than the real one, as it is in PbTe and Bi₂Te₃.", "With spin–orbit coupling a gap in r²SCAN+rVV10 is usually too narrow, unless the bands are inverted, so it needn't be nearer the real one than the gap without."], "caution": "Some of these results are doubtful; see the notes after them.", "structure": {"cell": {"a": 4.549, "c": 31.856}, "sites": [["Pb", "4e", 0, 0, 0.1988], ["Pb", "4e", 0, 0, 0.4022], ["Cd", "2a", 0, 0, 0], ["Te", "2b", 0, 0, 0.5], ["Te", "4e", 0, 0, 0.0937], ["Te", "4e", 0, 0, 0.2994]], "relaxed_in": "r²SCAN+rVV10", "before_relaxation": {"source": "a calculated one from the Alexandria database", "space_group": "I4/mmm", "cell": {"a": 4.597, "c": 32.19}, "sites": [["Pb", "4e", 0, 0, 0.1988], ["Pb", "4e", 0, 0, 0.4022], ["Cd", "2a", 0, 0, 0], ["Te", "2b", 0, 0, 0.5], ["Te", "4e", 0, 0, 0.0942], ["Te", "4e", 0, 0, 0.2996]]}}, "values": {"formation_energy_eV_per_atom": -0.455, "energy_above_hull_meV_per_atom": 39, "cohesive_energy_eV_per_atom": 3.08, "band_gap_eV": 0.46, "gap_is_direct": false, "least_direct_gap_eV": 1.13, "density_g_per_cm3": 7.96, "volume_Å3_per_atom": 32.96, "magnetic_order": "none", "formation_energy_with_spin_orbit_eV_per_atom": -0.386, "band_gap_with_spin_orbit_eV": 0.27, "least_direct_gap_with_spin_orbit_eV": 0.36, "dimensions_of_bonding": 3, "is_polar": false, "nearest_neighbours_Å": {"Cd–Te": 2.98, "Pb–Te": 3.11}, "neighbours": {"Pb1": "6 Te (1 at 3.20, 4 at 3.22 and 1 at 3.35 Å) [PbTe₆ octahedron]", "Pb2": "6 Te (1 at 3.11, 4 at 3.22 and 1 at 3.28 Å) [PbTe₆ octahedron]", "Cd": "6 Te (2 at 2.98 and 4 at 3.22 Å) [CdTe₆ octahedron]", "Te1": "2 Pb at 3.11 Å and 4 Cd at 3.22 Å", "Te2": "1 Cd at 2.98 Å and 5 Pb (4 at 3.22 and 1 at 3.35 Å)", "Te3": "6 Pb (1 at 3.20, 4 at 3.22 and 1 at 3.28 Å)"}, "lowest_mixture_of_other_formulas": [{"formula": "PbTe", "space_group": "Fm-3m", "share_of_atoms": 0.8, "formation_energy_eV_per_atom": -0.489, "structure_is_from": "the Materials Project"}, {"formula": "CdTe", "space_group": "F-43m", "share_of_atoms": 0.2, "formation_energy_eV_per_atom": -0.517, "structure_is_from": "the Materials Project"}], "energy_above_that_mixture_meV_per_atom": 39}, "notes_on_the_results": {"notes": ["With a gap as narrow as this crystal's, r²SCAN+rVV10 can put the wrong valley lowest, as it does in Ge.", "Through its 6 Te, Pb1 shares edges with 12 Pb, and corners with 5 Pb (Pb–Te–Pb 178 to 180°) and 1 Cd. Through its 6 Te, Pb2 shares edges with 8 Pb and 4 Cd, and corners with 6 Pb (Pb–Te–Pb 175 to 180°). Through its 6 Te, Cd shares edges with 8 Pb and 4 Cd, and corners with 2 Pb and 4 Cd (Cd–Te–Cd 180°).", "No moments survive from a start with parallel spins.", "The band gap is indirect, from a point near k = (0.19, 0.19, 0) to the zone-boundary point k = (0, 0, 1). The least direct gap lies at the zone-boundary point k = (0, 0, 1). Here k is in the reciprocal axes of the conventional cell."], "on_the_method": {"known_error": "On compounds with a large volume per atom in our tests, it missed measured formation enthalpies by 0.06 eV per atom and volumes by 1.7% on average. Its competing phases and elements may have used any of our builds. Put on one zero, their energies agreed within 0.13 meV per atom in nine of ten, but about one magnetic run in fifty ended in another state."}}, "run_times": {"relaxation_and_ground_state": ["The learned potential PET-MAD, first guess at the structure, which DFT may not use (10 atoms): 12 s on 4 vCPUs (Intel Xeon).", "r²SCAN+rVV10 single point, 4 runs (10 atoms): from 15 s (49 k-points) to 26 s (128 k-points) on 4 vCPUs (Intel Xeon), summing to 85 s.", "r²SCAN+rVV10 relaxation (10 atoms, 81 k-points, 6 steps): 9 s on 16 vCPUs (Intel Xeon).", "r²SCAN+rVV10 single point with band energies (10 atoms, 81 k-points, bands at 62 k-points): 14 s on 16 vCPUs (Intel Xeon).", "r²SCAN+rVV10 single point with band energies, 2 runs (10 atoms, 81 k-points): 30 s (bands at 25 k-points) and 44 s (bands at 32 k-points) on 4 vCPUs (Intel Xeon).", "r²SCAN+rVV10+SOC single point with band energies, 2 runs (10 atoms, 49 k-points): 6 s (bands at 10 k-points) and 29 s (with a search for the band edges over many further k-points) on 16 vCPUs.", "Together these used 27 vCPU-minutes."]}}